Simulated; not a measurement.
{"formula": "La5V2O12", "space_group": "C2", "property": "lattice thermal conductivity", "of": {"temperature_K": 600}, "method": {"name": "the phonons' Boltzmann equation with three-phonon, four-phonon and isotope scattering but none by spins, and wave-like tunnelling between branches, on forces from r²SCAN+U", "program": "The DFT code, phono3py 4.13 and FourPhonon 1.3, with our own scripts for the force constants", "known_error": "In our tests near 300 K, some in PBEsol, crystals that were too anharmonic for this method or had imaginary modes came out at 0.3 to 4 times the measured value."}, "notes": ["The crystal is taken as perfectly ordered, and any mixing of its elements on one kind of site, as in a solid solution, would usually lower the conductivity, and greatly if their masses differ widely.", "The forces are those of the ferromagnetic state that was calculated, at 0 K. Heat that the spins carry is left out, and so is their scattering of phonons. That scattering would lower the lattice's part, above all where the spins are disordered. In our test at 300 K, MnF₂, MnO and MnTe, and NiO and Fe₂O₃ with a U, came out at 0.7 to 1.4 times their measured conductivities, but Cr₂O₃ at 3.4 times.", "An element's sites are numbered in the order in which the structure lists them.", "Wavevectors q are in the reciprocal axes of the conventional cell.", "The remaining notes are on the crystal's structure and ground state.", "r²SCAN+U can choose the wrong magnetic order, or give one to a crystal that really has none.", "A U can give moments to a compound with one d electron that really has none, as it does the metal SrVO₃, and VO₂, whose ions really pair.", "With a U, an order of the d orbitals can distort a crystal far more than it really does."], "caution": "Some of these results are doubtful; see the notes after them.", "values": {"conductivity_W_per_m_K": null}, "structure": {"cell": {"a": 12.691, "b": 6.089, "c": 7.765, "beta": 107.44}, "sites": [["La", "2a", 0, 0, 0], ["La", "4c", 0.1879, 0.4975, 0.8554], ["La", "4c", 0.1917, 0.4996, 0.3353], ["V", "2b", 0, 0.2006, 0.5], ["V", "2b", 0, 0.7275, 0.5], ["O", "4c", 0.0015, 0.0182, 0.672], ["O", "4c", 0.0013, 0.5022, 0.3333], ["O", "4c", 0.1501, 0.2599, 0.5727], ["O", "4c", 0.1507, 0.7477, 0.5731], ["O", "4c", 0.1552, 0.7503, 0.0808], ["O", "4c", 0.1556, 0.2483, 0.0815]], "relaxed_in": "r²SCAN+U (U = 1 eV on V)", "starting_structure": "a calculated one from the Alexandria database"}, "ground_state": {"method": "r²SCAN+U", "program": "dft", "energy_above_hull_meV_per_atom": 26, "magnetic_order": "ferromagnetic", "kind_of_order_is_decided_in_this_method": false}, "notes_on_the_results": {"notes": ["The conductivity isn't settled, since at 600 K the calculated widths of its phonons are on average 10.5% of their frequencies, and we trust this perturbation theory only up to 8%. The fitted force constants give no imaginary phonon.", "The solution itself came to 1.45 W/(m K), as a mean over directions. That and the figures below may be far off, and count as no values. In our tests, crystals that were too anharmonic mostly came out at 0.4 to 0.9 times their measured conductivities, but CuI at 4 times. The force constants were fitted to the forces in 142 randomly displaced supercells, with Born charges found by perturbation theory with PBEsol+U, on the crystal as relaxed in that, with a U of 2.4 eV on V.", "By direction, the solution came to 1.64 W/(m K) along a, 1.47 along b and 1.18 along c, and its principal values are 1.18, 1.47 and 1.72. The lowest lies 4° from c.", "The heat capacity is 2.59 MJ/(m³ K). In displacements as large as classical thermal motion's, the cubic forces are 21% of the harmonic ones. The strongest bonds set that figure, which says little of a loosely held atom. Over all the modes, most of which carry little heat, the phonons' widths are on average 10.5% of their frequencies. Four-phonon collisions make 27% of the scattering of those that carry the heat.", "Half of the heat is carried by phonons below 61 cm⁻¹, and nine tenths below 372, in a spectrum that reaches 779. Half is carried by free paths of over 6.8 nm, in modes that hold 0.65% of the heat capacity. Half is carried by phonons that are faster than 2.8 km/s, and half by those that live longer than 2.2 ps. These medians follow whichever modes still carry the heat, so more scattering can raise them.", "By frequency, in steps of 100 cm⁻¹ from zero, the shares of the heat are 73, 11, 3, 4, 2, 1 and 4%, with 2% above 700. By branch, counted from the lowest at each wavevector, the first 6 carry 22, 28, 6, 15, 2 and 3%, and the other 51 together 25%.", "These are the 8 modes with the largest shares of the heat on this mesh of 378 wavevectors, each with its number of equivalent wavevectors, its frequency, speed and lifetime, and their joint share: branch 4 at q = (1/3, 0, 0), ×2, 61 cm⁻¹, 6.2 km/s, 6.7 ps, 5.7%; branch 2 at q = (0, 1/9, 0), ×2, 20 cm⁻¹, 3.1 km/s, 24 ps, 3.3%; branch 1 at q = (0, 1/9, 1/7), ×4, 26 cm⁻¹, 3.1 km/s, 12 ps, 3.2%; branch 3 at q = (0, 0, 1/7), ×2, 38 cm⁻¹, 5.8 km/s, 5.4 ps, 2.8%; branch 1 at q = (0, 1/9, 0), ×2, 14 cm⁻¹, 2.6 km/s, 22 ps, 2.2%; branch 2 at q = (0, 1/9, 1/7), ×4, 28 cm⁻¹, 3.0 km/s, 7.7 ps, 2.0%; branch 2 at q = (1/3, 0, 0), ×2, 28 cm⁻¹, 3.1 km/s, 8.3 ps, 1.8%; branch 4 at q = (1/3, 0, 1/7), ×2, 80 cm⁻¹, 5.4 km/s, 3.7 ps, 1.6%. The modes nearest Γ also stand for the longer waves that the mesh misses, so their shares, and those of the lowest frequencies, depend on the mesh. The four-phonon rates are sampled at random, so the lifetime and share of a mode that is scattered mostly that way can be far off.", "It would be 31% higher without four-phonon scattering, the same with one isotope of each element, and the same by relaxation times, which treat every collision as resisting the flow. Tunnelling between modes gives 47% of it, or 0.68 W/(m K), which is left out of the shares of the heat above. Our own correction for the longest sound waves, which phono3py's mesh samples poorly, gives 8% of the conductivity. In grains of 100 nm, whose walls scatter every phonon, it is 1.36 W/(m K), or 94% as much. Of the heat in those grains, tunnelling aside, half is carried below 65 cm⁻¹ and nine tenths below 418, and the lowest three branches carry 54%. With the bulk crystal's tunnelling, the conductivity within such a grain is 1.54 W/(m K) along a, 1.36 along b and 1.10 along c. Tunnelling isn't calculated again for the mean values without four-phonon scattering, with one isotope of each element and in grains, but is held at 0.68 W/(m K).", "By the fitted force constants, the lowest optical mode at Γ is 46 cm⁻¹, moving the atoms mostly along c, with 51% of its kinetic energy on La (44% on La1), 26% on O (23% on O2) and 23% on V (14% on V1); and the lowest mode of the waves that double the cell, at the zone-boundary point q = (1, 0, 0), is 36 cm⁻¹, moving the atoms mostly along c, with 54% of its kinetic energy on La (52% on La1), 24% on V (19% on V1) and 22% on O (17% on O2). Under 40 cm⁻¹ the fit can be off by tens of cm⁻¹, and can hide a weak instability.", "At 600 K its phonons are strongly damped. Heat then also shifts their frequencies, which is left out, and can change the value by a third or more.", "A separate calculation of its harmonic spectrum, by frozen waves, found no imaginary mode at its own wavevectors.", "The remaining notes are on the crystal's structure and ground state.", "The crystal's relaxation began in space group C2/m with 19 atoms in the primitive cell, and didn't keep that symmetry.", "The magnetic order is undecided, since the lowest states are too close to rank with confidence.", "The gap depends on the order: in r²SCAN+U and on the same k-points, another state, with opposed spins and no net moment, has a gap that is 0.05 eV wider."]}, "run_times": {"this_property": ["Drawing of randomly displaced supercells: 4 s on 4 vCPUs (Intel Xeon).", "r²SCAN+U single point, 15 runs (spin-polarised): from 4 s (57 atoms, 2×2×2 k-mesh) to 6 s (95 atoms, 12 k-points) on one H100 GPU, summing to 75 s.", "r²SCAN+U single point, 52 runs (spin-polarised): from 21 s (57 atoms, 6 k-points) to 4.0 min (95 atoms, 12 k-points) on 16 vCPUs, summing to 57 min.", "r²SCAN+U single point, 79 runs (spin-polarised): from 56 s (57 atoms, 6 k-points) to 18 min (95 atoms, 6 k-points) on 4 vCPUs, summing to 4.6 h.", "PBEsol+U single point, 3 runs (19 atoms, spin-polarised): from 16 s (36 k-points) to 36 s (3×3×3 k-mesh, light settings) on 4 vCPUs, summing to 87 s.", "PBEsol+U single point, 2 runs (19 atoms, spin-polarised): 8 s (36 k-points) and 17 s (144 k-points) on 16 vCPUs (AMD EPYC).", "PBEsol+U search for the lowest filling of the orbitals, 2 runs (19 atoms, 15 k-points, spin-polarised, light settings): 9 to 53 s each on 4 vCPUs.", "PBEsol+U relaxation (19 atoms, 36 k-points, spin-polarised, 7 steps): 22 s on 16 vCPUs (Intel Xeon).", "PBEsol+U single point with band energies (19 atoms, 144 k-points, bands at 110 k-points, spin-polarised): 35 s on 16 vCPUs (AMD EPYC).", "PBEsol+U single point with band energies, 2 runs (19 atoms, 144 k-points, spin-polarised): 66 s (bands at 39 k-points) and 1.9 min (bands at 41 k-points) on 4 vCPUs.", "PBEsol+U DFPT permittivity and Born charges with their ground state (19 atoms, 72 k-points, 288-point k-mesh for the field's response in a reduced basis, spin-polarised): 4.4 min on 16 vCPUs (AMD EPYC).", "phono3py and FourPhonon, phonon Boltzmann transport with three-phonon scattering and randomly sampled four-phonon processes, after a fit of force constants to given forces (19 atoms, 378 three-phonon q-points): 15 min on 16 vCPUs (AMD EPYC).", "Together these used 40 vCPU-hours and 75 s of an H100."]}}